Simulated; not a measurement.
{"formula": "ZnNiF4", "space_group": "Cmmm", "property": "band gap and magnetic moments under pressure", "method": {"name": "r²SCAN+U (U = 2.4 eV on Ni), from cells of slightly less and more volume with the shape and atoms relaxed, at 0 K", "program": "dft", "known_error": "In our tests of r²SCAN on nine mostly stiff crystals without moments, the gap's dE/d ln V was on average 1.0 eV from the measured one and its dE/dP 7 meV per GPa, though a soft crystal's error per GPa can be many times that, and those tests say nothing of a magnet's slopes."}, "notes": ["The remaining notes are on the crystal's structure and ground state.", "In our tests on five chlorides and bromides, the gap in r²SCAN with a U was up to 1.5 eV too narrow. We have tested no fluoride, whose gap may be several eV too narrow.", "r²SCAN+U can choose the wrong magnetic order, or give one to a crystal that really has none."], "values": {"gap_slope_with_pressure_meV_per_GPa": 10.3, "gap_slope_with_log_volume_eV": -1.23, "least_direct_gap_slope_with_log_volume_eV": -1.23, "log_moment_slope_with_log_volume": 0.01, "hydrostatic_bulk_modulus_GPa": 120}, "structure": {"cell": {"a": 6.63, "b": 6.62, "c": 3.101}, "sites": [["Zn", "2a", 0, 0, 0], ["Ni", "2c", 0.5, 0, 0.5], ["F", "4g", 0.3048, 0, 0], ["F", "4j", 0, 0.1981, 0.5]], "relaxed_in": "r²SCAN+U (U = 2.4 eV on Ni)", "starting_structure": "a calculated one from the Open Quantum Materials Database"}, "ground_state": {"method": "r²SCAN+U", "program": "dft", "energy_above_hull_meV_per_atom": 2, "band_gap_eV": 4.46, "magnetic_order": "antiferromagnetic"}, "notes_on_the_results": {"notes": ["With 2% less and more volume (steps of 0.02 in ln V), and the shape and atoms relaxed, in the same magnetic order, the pressure changes by +2.52 and −2.28 GPa, which is a bulk modulus of 120 GPa. Each 1% of volume changes a by 0.43%, b by 0.38% and c by 0.19%.", "The r²SCAN+U gap changes by +25 meV when squeezed and by −24 meV when stretched, so dE/d ln V is −1.23 eV and dE/dP is 10.3 meV per GPa.", "The gap stays direct, so the least direct gap has nearly the same slope.", "The integral of the spin density's size, which is 0.33 μB per atom, changes by −0.03% when squeezed and by +0.03% when stretched, so d ln m/d ln V is 0.01."]}, "run_times": {"this_property": ["r²SCAN+U relaxation in a fixed cell, 7 runs (12 atoms, 256 k-points, spin-polarised): from 16 s (3 steps) to 25 s (4 steps) on 16 vCPUs (AMD EPYC), summing to 2.3 min.", "r²SCAN+U single point with band energies, 3 runs (12 atoms, 256 k-points, spin-polarised): from 11 s (bands at 65 k-points) to 18 s (bands at 67 k-points) on 16 vCPUs (AMD EPYC), summing to 40 s.", "Together these used 47 vCPU-minutes."]}}